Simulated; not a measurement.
{"formula": "Rb3ThF7", "space_group": "Cm", "property": "orbital make-up of the electronic states", "method": {"name": "r²SCAN, with Löwdin's projections of the states", "program": "our DFT code", "known_error": "In our tests on 61 crystals, our DFT code and VASP agreed within 0.05 eV on a centre and 1 point on a share nine times in ten, but another choice of orbitals often changes a share by 10 to 60% of itself, and typically moves a centre by 0.1 eV, or by 0.3 for an early metal's d and 0.7 for a metal's p."}, "notes": ["Our DFT code projects the states on free atoms' orbitals, made orthogonal by Löwdin's method, and our own script averages over energy, so counts and shares are approximate.", "A shell's centre is the mean energy of the middle 80% of its filled states, over all its element's atoms, and its marks are the means around their 10% and 90% points. Its count includes its share of the bonds, so a formally empty shell has one too.", "What a shell has below the lowest energy that is counted, as in the 2s bands of N, O and F, is left out, so its count can be short.", "Energies are from the valence-band top, and states are counted down to −12 eV, or −17 for Rb 4p. A shell may have gaps between its marks, so its centre is a mean and needn't be a level. Weight in a distant band can pull a mark far out, and the centre too.", "The shares of the highest filled and the lowest empty state are means over any states that are degenerate with them. Those within 0.3 eV can differ, since a flatter band nearby can outweigh that state.", "In reality the 5f states of Th are much changed by spin–orbit coupling and by correlation, which are left out, so their figures are only a rough guide.", "The d shell of Th is wide enough to take in part of the neighbours' states, so its weight in the filled states can be too high.", "The f shell of Th is empty in the free atom, so its count is mixed in from other states, and its weight in the filled states depends much on the projection.", "r²SCAN puts the empty f levels of Th too low, so their share of the lowest empty states can be too high.", "These states are calculated without spin–orbit coupling, which would split Rb 4p, Th 5f and Th 6d.", "The remaining notes are on the crystal's structure and ground state.", "The gap of a halide in r²SCAN is typically 25 to 35% too narrow, by our tests.", "With spin–orbit coupling a gap in r²SCAN is usually too narrow, so it needn't be nearer the real one than the gap without."], "caution": "Some of these results are doubtful; see the notes after them.", "structure": {"cell": {"a": 9.103, "b": 8.677, "c": 7.463, "beta": 124.68}, "sites": [["Rb", "2a", 0, 0, 0], ["Rb", "4b", 0.0039, 0.2657, 0.5176], ["Th", "2a", 0.4567, 0, 0.983], ["F", "2a", 0.148, 0, 0.7617], ["F", "2a", 0.3658, 0, 0.2139], ["F", "2a", 0.6395, 0, 0.8631], ["F", "4b", 0.1331, 0.3143, 0.2313], ["F", "4b", 0.372, 0.2186, 0.7741]], "relaxed_in": "r²SCAN", "starting_structure": "a calculated one from the Alexandria database"}, "values": {"filled_shells": {"Rb 4p": {"electrons_per_atom": 6.0, "centre_eV": -6.6, "lower_mark_eV": -6.8, "upper_mark_eV": -6.4}, "Th 6d": {"electrons_per_atom": 1.1, "centre_eV": -1.58, "lower_mark_eV": -1.9, "upper_mark_eV": -1.2}, "Th 5f": {"electrons_per_atom": 0.6, "centre_eV": -0.75, "lower_mark_eV": -1.2, "upper_mark_eV": -0.1}, "F 2p": {"electrons_per_atom": 5.6, "centre_eV": -0.72, "lower_mark_eV": -1.7, "upper_mark_eV": -0.1}}, "shares_within_0.3_eV_of_the_valence_band_top_percent": {"F 2p": 95, "Th 5f": 1, "the rest": 4}, "shares_within_0.3_eV_of_the_conduction_band_bottom_percent": {"Th 5f": 11, "F 2p": 1, "Th 6d": 1, "the rest": 86}, "shares_of_the_highest_filled_state_percent": {"F 2p": 99, "the rest": 1}, "shares_of_the_lowest_empty_state_percent": {"Th 5f": 8, "Th 6d": 1, "the rest": 91}}, "ground_state": {"method": "r²SCAN", "program": "our DFT code", "energy_above_hull_meV_per_atom": 26, "magnetic_order": "none"}, "notes_on_the_results": {"notes": ["The highest energy at which Rb 4p holds most of the states is −6.39 eV, and the next band begins 4.55 eV above that.", "The rest of the states lies in shells that aren't named, such as most elements' outer s, or in no orbital, as between the atoms. At the conduction-band bottom it is so large that the named shells are a poor description. Most metals' empty p shells aren't projected on, so their neighbours' counts and shares take in part of that weight."]}, "run_times": {"this_property": ["Our DFT code, r²SCAN single point with density of states (11 atoms, 100 k-points, 900-point k-mesh for the density of states): 36 s on 16 vCPUs (AMD EPYC)."]}}